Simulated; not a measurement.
{"what": "The passage of one Sc atom through monolayer 1T-PtSe₂ with one Se vacancy in the upper face.", "series": ["Metals through monolayer 1T-PtSe₂ with one Se vacancy in the upper face (the metal changes)", "Sc through openings in monolayer 1T-PtSe₂ (the opening changes)", "Sc through sheets with one chalcogen vacancy in the upper face (the sheet changes)"], "method": "Plane-wave PAW DFT in our DFT code, with a smooth cutoff about 570 eV, Gaussian smearing of 0.01 eV, a dipole correction and a search for lower electronic states at each minimum and top. Structures, and every value that names no other method, are from r²SCAN+rVV10 on Γ alone, at its own lattice constant. The values of HSE06+rVV10, rev-vdW-DF2, RPBE are single points at those structures, and not their own minima or saddles. HSE06's rVV10 has our DFT code's own fitted damping. RPBE has no dispersion. Each value under energies includes the change that r²SCAN+rVV10 gave on a Γ-centred 3×3 k-mesh. The periodic cell is neutral, with one guest, and the sheet free-standing, with no substrate, metal film or field. Energies are static, with no zero-point or thermal terms, and with collinear spin and no spin–orbit coupling.", "search": "The learned potential PET-MAD-S 1.6 proposed the structures: it dropped the atom on up to ten spots of each face (or of one, where they're alike) and put it at 16 random places in the sheet, all within 2.7 Å of the defect's middle, and relaxed 14 ways through, of which 2 had their minima relaxed in DFT. The minima and tops given here were then relaxed in r²SCAN+rVV10, with every atom free and the cell fixed, the tops by a climbing elastic band. The atom was also dropped into the widest channel in r²SCAN+rVV10 itself. The path is the lowest over all those hops, which may be joined through copies by symmetry. Hops that looked far lower than the highest weren't climbed. No search was made for a path on which one of the sheet's atoms goes on in the guest's place, so a lower route may exist. Bands were split at their relaxed dips, which then count as stops.", "lab_check": "The barriers are unchecked, as we found no measured one for a metal's passage through a known opening. Against related measurements, mostly on supported sheets or bulk crystals, r²SCAN+rVV10 missed two of our marks. Taking a top under the free atom's energy plus 0.3 eV as passable, it gave 4 of 5 reported outcomes (3 of them inferred with DFT's help), but not the only one that was blocked, Au at bilayer silica. For K on graphene it gave a binding 46% (0.46 eV) stronger, and a height just over 7% lower, than those on graphite, against marks of 25% and 7%. It met our marks on 6 bond lengths in graphene's holes (1.2% off on average; 4 are EXAFS fits of N-doped carbon powders) and on adatoms' sites and magnetism (5 of 6 right, but not Co's site).", "known_errors": "The search can miss a lower path or minimum. A second one, with other random starts and twice the effort, moved 5 of 58 random cases' barriers by over 0.1 eV: one down by 0.4 eV (53%), and four up by 8 to 14%. Another learned potential led DFT to a barrier over 0.1 eV lower in 2 of 27 (by 4 to 5%), and to such a deeper minimum in 1 of 28 (by 7% of its binding). Cells about twice as large moved 10 barriers by 0.05 eV on average (1.5% of their mean, but 45% of the smallest), and their binding energies by up to 7%, though the cases that depend most on the k-mesh weren't among them. In 4 cases VASP, on the same structures, differed by up to 0.02 eV in the barrier (at most 8%) and up to 0.13 eV in the binding energy (29% of that one).", "definitions": "A minimum counts if the guest has pulled none of the sheet's atoms from its place and lies within 3.5 Å of the defect's axis, or else only where no other was found. A landing is the lowest such one that an atom dropped from that side relaxed into, which can lie within the sheet, or at which the proposed paths stopped at over 1.8 Å from the middle on that side, if the way from there has the same top. A barrier is the path's top over that landing, so it leaves out the energy to get away again afterwards. The binding energy is the free atom's and the empty sheet's, less that of the deepest minimum that counts, which needn't lie on the path. A height is over the sheet's middle plane, as that lies about the atom. The solid metal is hcp Sc. Where the atom slides on from such a landing, over humps of under 0.1 eV, to a minimum that still lies over 0.2 Å on its side, that is the landing instead.", "empty_sheet": {"cell": "Pt16Se31", "unstrained_lattice_constant_A": 3.684, "faces_are_alike": false, "widest_straight_channel_radius_to_the_nuclei_A": 2.09, "cell_moment_muB": {"r²SCAN+rVV10": 0.0, "HSE06+rVV10": 0.0, "rev-vdW-DF2": 0.0, "RPBE": 0.0}, "highest_filled_and_lowest_empty_level_from_the_upper_vacuum_eV": {"r²SCAN+rVV10": [-5.75, -4.65], "HSE06+rVV10": [-5.93, -4.52]}, "about": "This is the lowest form that was found from starts near the plain cut. One whose atoms have hopped to other sites could be lower.", "largest_move_as_the_opening_relaxed_A": 0.09}, "free_atom_moment_muB": {"r²SCAN+rVV10": 1.0, "HSE06+rVV10": 1.0, "rev-vdW-DF2": 1.0, "RPBE": 1.0}, "outcome": "From below the atom can stop at a height of -1.5 Å, but a way that never rises more than 0.1 eV above that leads on to a minimum that is 0.10 eV lower, in r²SCAN+rVV10 on the coarser k-mesh. So that minimum is taken as the landing. On the way from below the atom meets a trap, out of which it has to climb about 1.4 eV in r²SCAN+rVV10, more than the barrier from that side. In r²SCAN+rVV10 the opening holds the atom 1.9 eV more tightly than the perfect sheet does, so getting away costs more than passing.", "energies": {"barrier_from_above_eV": {"r²SCAN+rVV10": 1.22, "HSE06+rVV10": 1.25, "rev-vdW-DF2": 1.11, "RPBE": 1.09}, "barrier_from_below_eV": {"r²SCAN+rVV10": 0.14, "HSE06+rVV10": 0.21, "rev-vdW-DF2": 0.16, "RPBE": 0.24}, "binding_energy_eV": {"r²SCAN+rVV10": 6.36, "HSE06+rVV10": 6.16, "rev-vdW-DF2": 5.99, "RPBE": 5.18}, "top_over_the_free_atom_eV": {"r²SCAN+rVV10": -5.15, "HSE06+rVV10": -4.9, "rev-vdW-DF2": -4.88, "RPBE": -4.09}, "deepest_minimum_over_the_solid_metal_eV": {"r²SCAN+rVV10": -2.17}, "top_over_the_solid_metal_eV": {"r²SCAN+rVV10": -0.95}, "deepest_minimum_over_an_adatom_on_the_perfect_sheet_eV": {"r²SCAN+rVV10": -1.91, "HSE06+rVV10": -1.89, "rev-vdW-DF2": -1.75, "RPBE": -1.64}, "top_over_an_adatom_on_the_perfect_sheet_eV": {"r²SCAN+rVV10": -0.69, "HSE06+rVV10": -0.64, "rev-vdW-DF2": -0.65, "RPBE": -0.54}}, "agreement": {"barrier_from_above": "The 4 functionals span 0.16 eV (13% of r²SCAN+rVV10's value), and agree on the sign.", "binding_energy": "The 4 functionals span 1.18 eV (19% of r²SCAN+rVV10's value), and agree on the sign.", "top_over_the_free_atom": "The 4 functionals span 1.06 eV (21% of r²SCAN+rVV10's value), and agree on the sign."}, "rates": {"about": "log₁₀ of the passages a second of an atom at the upper landing, by Arrhenius's law with an assumed, and not calculated, attempt frequency of 10¹³ per second. It leaves out getting away on the far side, and the atom's leaving by easier ways.", "at_100_C": {"r²SCAN+rVV10": -3.5, "HSE06+rVV10": -3.9, "rev-vdW-DF2": -2.0, "RPBE": -1.7, "spread_in_decades": 2.2}, "at_400_C": {"r²SCAN+rVV10": 3.9, "HSE06+rVV10": 3.6, "rev-vdW-DF2": 4.7, "RPBE": 4.8, "spread_in_decades": 1.2}}, "landing_from_above": {"height_A": 1.19, "nearest_neighbours_A": {"Pt": [2.49, 2.5, 2.51]}, "guest_hirshfeld_moment_muB": 0.13, "guest_bader_charge_e": 1.63, "largest_move_of_a_sheet_atom_A": 0.29, "cell_moment_muB": {"r²SCAN+rVV10": 1.0, "HSE06+rVV10": 1.0, "rev-vdW-DF2": 1.0, "RPBE": 1.0}, "highest_filled_and_lowest_empty_level_from_the_upper_vacuum_eV": {"r²SCAN+rVV10": [-5.21, -5.13], "HSE06+rVV10": [-5.44, -5.09]}}, "landing_from_below": {"height_A": -1.34, "nearest_neighbours_A": {"Se": [2.5, 2.53, 2.61, 2.69], "Pt": [2.54, 2.71, 2.92]}, "guest_hirshfeld_moment_muB": 0.03, "guest_bader_charge_e": 1.69, "sheet_bonds_opened": ["Pt–Se from 2.52 to 3.90 Å"], "largest_move_of_a_sheet_atom_A": 1.06, "cell_moment_muB": {"r²SCAN+rVV10": 1.0, "HSE06+rVV10": 1.0, "rev-vdW-DF2": 1.0, "RPBE": 1.0}, "highest_filled_and_lowest_empty_level_from_the_upper_vacuum_eV": {"r²SCAN+rVV10": [-4.95, -4.7], "HSE06+rVV10": [-5.15, -4.56]}}, "top_of_the_path": {"height_A": 0.24, "nearest_neighbours_A": {"Pt": [2.47, 2.53, 2.62], "Se": [2.63, 2.72, 3.07]}, "guest_hirshfeld_moment_muB": 0.08, "guest_bader_charge_e": 1.7, "sheet_bonds_opened": ["Pt–Se from 2.47 to 3.83 Å"], "largest_move_of_a_sheet_atom_A": 0.98, "cell_moment_muB": {"r²SCAN+rVV10": 1.0, "HSE06+rVV10": 1.0, "rev-vdW-DF2": 1.0, "RPBE": 1.0}, "highest_filled_and_lowest_empty_level_from_the_upper_vacuum_eV": {"r²SCAN+rVV10": [-5.32, -4.92], "HSE06+rVV10": [-5.54, -4.88]}, "energy_of_bending_the_sheet_alone_eV": 3.51}, "lower_minimum_with_an_atom_of_the_sheet_out_of_its_place": {"under_the_deepest_that_counts_eV": 0.23, "height_A": -0.18, "from_the_axis_A": 2.24, "nearest_neighbours_A": {"Pt": [2.54], "Se": [2.68, 2.7, 2.7, 2.74, 2.75]}, "sheet_bonds_opened": ["Pt–Se from 2.47 to 3.57 Å", "Pt–Se from 2.50 to 3.73 Å", "Pt–Se from 2.52 to 5.22 Å", "Pt–Se from 2.47 to 3.57 Å", "Pt–Se from 2.50 to 3.73 Å"], "sheet_bonds_made": ["Pt–Pt from 3.62 to 2.57 Å", "Pt–Pt from 3.62 to 2.57 Å"]}, "path": {"about": "From above to below, in r²SCAN+rVV10, without the finer mesh. Energies count from the landing from above, and the images' include the smearing's entropy.", "steps": [{"minimum_eV": 0.0, "height_A": 1.19, "nearest_neighbours_A": {"Pt": [2.49, 2.5, 2.51]}}, {"hop": "climbed", "top_eV": 1.16, "images_height_A": [1.19, 0.81, 0.24, -0.03, 0.1], "images_eV": [0.0, 0.82, 1.16, 0.92, 0.66], "images_cell_moment_muB": [1.0, 1.0, 1.0, 1.0, 1.0]}, {"minimum_eV": 0.66, "height_A": 0.1, "nearest_neighbours_A": {"Pt": [2.55, 2.66, 2.66], "Se": [2.61, 2.61]}}, {"hop": "climbed", "top_eV": 0.93, "images_height_A": [0.1, -0.09, -0.25, -0.33, -0.45], "images_eV": [0.66, 0.67, 0.93, 0.66, 0.56], "images_cell_moment_muB": [1.0, 1.0, 1.0, 1.0, 1.0]}, {"minimum_eV": 0.56, "height_A": -0.45, "nearest_neighbours_A": {"Pt": [2.41], "Se": [2.57, 2.61, 2.62]}}, {"hop": "climbed", "top_eV": 0.6, "images_height_A": [-0.45, -0.41, -0.65, -1.18, -0.64, -0.18], "images_eV": [0.56, 0.6, 0.58, 0.36, -0.07, -0.23], "images_cell_moment_muB": [1.0, 1.0, 1.0, 1.0, 1.0, 1.0]}, {"minimum_eV": -0.23, "height_A": -0.18, "nearest_neighbours_A": {"Pt": [2.54], "Se": [2.68, 2.7, 2.7, 2.74, 2.75]}}, {"hop": "climbed", "top_eV": 0.92, "images_height_A": [-0.18, -0.4, -0.86, -1.15, -1.32, -1.34], "images_eV": [-0.23, -0.15, 0.11, 0.6, 0.92, 0.92], "images_cell_moment_muB": [1.0, 1.0, 1.0, 1.0, 1.0, 1.0]}, {"minimum_eV": 0.92, "height_A": -1.34, "nearest_neighbours_A": {"Se": [2.5, 2.53, 2.61, 2.69], "Pt": [2.54, 2.71, 2.92]}}], "crosses_this_far_from_the_axis_A": 0.7, "higher_paths_tops_eV": [1.44]}, "structures": {"about": "Cartesian positions in Å, from r²SCAN+rVV10, of the guest and of 24 of the sheet's atoms about its way.", "cell": [[14.737, 0.0, 0.0], [-7.368, 12.763, 0.0], [0.0, 0.0, 17.0]], "empty": ["Pt -1.81 1.04 -0.08", "Se -1.84 -1.06 -1.37", "Pt -3.67 4.24 0.03", "Se -1.80 3.12 1.31", "Se -3.71 2.14 -1.32", "Pt 0.00 -2.09 -0.08", "Se 1.81 -3.12 1.31", "Se 0.00 -4.29 -1.31", "Pt 1.81 1.04 -0.08", "Se 3.61 0.00 1.31", "Se 1.84 -1.06 -1.37", "Pt 0.00 4.24 -0.02", "Se 1.80 3.13 1.31", "Se 0.00 2.12 -1.37", "Se -1.85 5.31 -1.32", "Pt 3.67 -2.12 -0.02", "Se 3.71 2.14 -1.32", "Pt -5.50 1.06 0.03", "Se -3.61 0.00 1.31", "Se -5.52 -1.05 -1.32", "Pt -1.83 -5.30 0.03", "Pt -3.67 -2.12 -0.02", "Se -1.81 -3.12 1.31", "Se -3.67 -4.26 -1.32"], "landing_from_above": ["Sc -0.01 -0.01 1.19", "Pt -1.91 1.12 -0.01", "Se -1.82 -1.04 -1.28", "Pt -3.69 4.26 -0.01", "Se -1.85 3.20 1.34", "Se -3.91 2.25 -1.48", "Pt 0.02 -2.20 -0.02", "Se 1.84 -3.20 1.33", "Se 0.00 -4.52 -1.47", "Pt 1.86 1.07 -0.04", "Se 3.66 0.01 1.32", "Se 1.83 -1.07 -1.31", "Pt 0.00 4.26 0.01", "Se 1.83 3.16 1.33", "Se -0.02 2.11 -1.30", "Se -1.84 5.32 -1.32", "Pt 3.69 -2.13 0.01", "Se 3.92 2.26 -1.47", "Pt -5.54 1.08 0.00", "Se -3.67 0.00 1.35", "Se -5.52 -1.06 -1.31", "Pt -1.83 -5.34 0.01", "Pt -3.68 -2.12 0.01", "Se -1.82 -3.17 1.35", "Se -3.67 -4.25 -1.31"], "landing_from_below": ["Sc -3.46 0.37 -1.54", "Pt -1.50 0.91 -0.01", "Se -1.57 -1.31 -1.50", "Pt -3.74 4.27 -0.10", "Se -1.85 3.02 1.13", "Se -4.42 2.65 -1.92", "Pt 0.11 -2.15 0.08", "Se 1.86 -3.14 1.48", "Se 0.06 -4.43 -1.27", "Pt 1.87 1.04 0.01", "Se 3.64 -0.01 1.45", "Se 1.90 -1.09 -1.20", "Pt -0.01 4.23 -0.03", "Se 1.79 3.14 1.34", "Se 0.12 2.09 -1.37", "Se -1.85 5.34 -1.34", "Pt 3.72 -2.14 0.13", "Se 3.80 2.18 -1.29", "Pt -5.68 1.18 -0.21", "Se -3.54 0.01 1.12", "Se -5.59 -1.13 -1.56", "Pt -1.84 -5.29 0.08", "Pt -3.62 -2.18 -0.14", "Se -1.83 -3.12 1.34", "Se -3.66 -4.33 -1.35"], "top_of_the_path": ["Sc -0.57 0.00 0.24", "Pt -2.28 1.77 0.39", "Se -1.73 -1.45 -1.62", "Pt -3.66 4.24 0.08", "Se -1.74 3.61 1.78", "Se -3.83 2.11 -1.42", "Pt 0.07 -2.42 -0.13", "Se 1.86 -3.26 1.30", "Se 0.03 -4.66 -1.58", "Pt 1.81 1.09 -0.02", "Se 3.61 0.02 1.28", "Se 1.83 -1.08 -1.34", "Pt 0.03 4.35 0.16", "Se 1.88 3.15 1.36", "Se -0.09 2.23 -1.24", "Se -1.81 5.33 -1.21", "Pt 3.68 -2.13 0.00", "Se 3.86 2.24 -1.49", "Pt -5.59 1.04 -0.02", "Se -3.70 0.02 1.33", "Se -5.52 -1.07 -1.36", "Pt -1.83 -5.38 -0.07", "Pt -3.62 -2.12 -0.09", "Se -1.80 -3.24 1.26", "Se -3.67 -4.28 -1.37"]}, "run_times": ["relaxation with r²SCAN+rVV10 in our DFT code (3 atoms): 9 s on 8 vCPUs (AMD EPYC).", "starting structures, relaxed by the learned potential PET-MAD-S 1.6 (47 atoms): 26 s on 4 vCPUs (AMD EPYC).", "r²SCAN+rVV10 relaxations in our DFT code, with searches for lower electronic states, 27 runs (47 to 48 atoms): 102 to 1,392 s each on 16 vCPUs (AMD EPYC, Intel Xeon).", "a search for resting places and paths, by the learned potential PET-MAD-S 1.6 (48 atoms): 1,787 s on 8 vCPUs (AMD EPYC).", "r²SCAN+rVV10 climbing elastic band in our DFT code, with a search for lower electronic states at its top, 7 runs (48 atoms): 676 to 4,106 s each on 16 vCPUs (Intel Xeon).", "single points in our DFT code, with searches for lower electronic states, by r²SCAN+rVV10, rev-vdW-DF2, RPBE, 5 runs (1 to 48 atoms): 60 to 1,316 s each on 16 vCPUs (AMD EPYC, Intel Xeon).", "HSE06+rVV10 single point in our DFT code, started from r²SCAN+rVV10's, with searches for lower electronic states, 3 runs (48 atoms): 37 to 55 s each on one H100.", "single points in our DFT code, with searches for lower electronic states, by r²SCAN+rVV10 (47 atoms): 530 s on 16 vCPUs (AMD EPYC).", "HSE06+rVV10 single point in our DFT code, started from r²SCAN+rVV10's, with searches for lower electronic states, 2 runs (1 to 47 atoms): 14 to 42 s each on one H200.", "r²SCAN+rVV10 relaxation of the solid metal in our DFT code (2 atoms): 51 s on 8 vCPUs (AMD EPYC)."]}